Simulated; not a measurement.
{"step": "RhCp(CO)2* → RhCp(CO)* + CO*", "covered_by": "O*, 14 in the cell, or 7.9 a nm²", "abbreviations": {"Cp": "cyclopentadienyl, C5H5"}, "face": "Rh(211)", "about": "Part of a network of reactions for the thermal atomic layer deposition of Rh on itself. The slab was cut from the crystal at rev-vdW-DF2's lattice (a = 3.811 Å), and is 8.4 Å thick, with its lowest 50% of atoms held. It has (111) terraces three atoms wide, between (100) steps. In rev-vdW-DF2's tests of this slab with Cl, CO and an adatom, a finer k-mesh than the energies' moved an energy of adsorption by up to 0.02 eV (1.3%), a wider cell (where the site was the same) by 0.006 eV (0.4%), and more held layers by 0.03 eV (1.7%), where the percentages are of those energies' mean size. The clean slab has no moment in rev-vdW-DF2, but r²SCAN+rVV10 has a magnetic state that is 2 meV an atom lower, which isn't used.", "method": "Plane-wave PAW DFT in our DFT code. rev-vdW-DF2 made the structures and vibrations, from starts that learned potentials proposed, and r²SCAN+rVV10, optB88-vdW and RPBE are single points on those structures. optB88-vdW is close kin to rev-vdW-DF2, so their agreement shows little. RPBE has no dispersion, so it binds large fragments too weakly, to the slab and to each other. A star marks what is adsorbed. Energies are electronic, with no zero-point energy unless they say so. PET-MAD ran with D3 dispersion. The slab is Rh120, with its lowest 60 atoms held, in a cell of 1.78 nm² by 25 Å, with a dipole correction. Its k-mesh is 2×2 shifted for structures and 2×2 shifted for energies, which are extrapolated from a Gaussian smearing of 0.2 eV. Each energy had a search for lower electronic states. rev-vdW-DF2's also tested for a magnet, and the other methods have spin only where it found one. In a bond or a structure the slab's atoms are marked (s) and the layer's (l), and z is from the slab's highest atom under the layer alone. Atoms count as bonded within 1.22 times the sum of their covalent radii plus 0.1 Å, and hollows of different stacking aren't told apart. Wavenumbers are with the slab held still, so by the reduced mass the stretch of a bond to one of its atoms is too low, by up to about half where that atom is much the lighter. The layer is held still too, so the stretch of a heavy atom's bond to one of its light atoms can be several times too low. The layer's copies are spectators, and whatever the equation names is added to them. Every structure has that same count, which stay whole on the slab but are arranged anew, and its energy is taken against the layer alone, as its own search arranged it, which needn't be the lowest way. What is added can squeeze the spectators into the rest of a small cell, which can cost more than on a wide face at this coverage. Only a metal atom that is added, bare or in a complex, may bond to spectators, and not if one of its ligands is their like. Any other bond to one counts as another species, and so as another step. Whether such a layer would form, or last at a process's temperature, isn't tested here. Each reactant and product is at its lowest found, in a cell of its own with the whole layer. But RhCp(CO)2* was sought by landing the free molecule, so a lower form may lie behind a barrier. A path may pass through such a form, and the values still count from the given one.", "the_layer_alone_in_rev-vdW-DF2": {"copies_by_their_bonds": {"O to 3 Rh": 13, "O to 2 Rh": 1}}, "search": "The learned potential PET-MAD began 18 scans and 40 guesses with the bonds half made, tried tops in 64 further arrangements of the spectators, and refined the lowest. A further search put DFT's top on the clean face among the spectators. DFT tried only the lowest few paths, and a lower one may exist. Moves between sites, of the spectators too, are taken to be faster than the step.", "known_errors": ["Against 15 barriers of small molecules on Ru, Rh, Ir and NiAl, derived from measurements (three are those of functionals that match molecular beams, one of them RPBE), the mean absolute error was 0.41 eV (46% of the mean size) in rev-vdW-DF2, 0.50 (55%) in r²SCAN+rVV10, 0.35 (39%) in optB88-vdW and 0.16 (18%) in RPBE. On average rev-vdW-DF2 put the 7 from the gas 0.56 eV (77%) too low, the 5 splittings on the surface 0.29 eV (31%) too low and the 3 recombinations 0.28 eV (22%) too high. In rev-vdW-DF2, 29 differences between them of over 0.2 eV (0.87 on average) were 58% off, and 86% had the right sign. So rev-vdW-DF2 missed our pass mark (0.2 eV and 25%, with differences under 50% off and 85% right in sign). RPBE met it. Trends between faces are barely tested. No measured case had a halogen, a precursor or a large ligand, or was on Mo or a silicide.", "In all 26 whole reactions that were checked against tabulated enthalpies (of metal halides, carbonyls and RuO₄), all four methods put the way from the gaseous precursor to the film too far uphill, by a mean 1.6 to 1.9 eV a molecule (47% to 57% of the mean size). Their spread doesn't show this error, and how it's shared among the steps is unknown.", "That check is of clean faces. Among spectators only two values were checked, water's binding among O on Ru and CO's barrier to burning among O on Rh (with 0.44 of a layer, against the measured 0.5), and the mean absolute error was 0.18 eV (20% of the mean size) in rev-vdW-DF2, 0.33 (37%) in r²SCAN+rVV10, 0.18 (21%) in optB88-vdW and 0.27 (30%) in RPBE. These are too few for a pass.", "A lower arrangement may exist. A fragment that is no step's reactant has seldom had such a start.", "Of 161 random states and tops on covered faces, a search twice as long from another seed found one lower by over 0.1 eV for 29 (18%), by 1.12 eV at most, and only a higher one for 25. It found one for 1 of the 2 that had none.", "In 14 random cases with no spin in the narrower cells, VASP's r²SCAN+rVV10 gave the saddles' heights over their two ends within 0.008 eV of this program's on average (1.0% of their mean size), and 0.04 eV at worst."], "outcome": "The top is a saddle that was converged on DFT's forces, with a negative curvature along its mode. DFT relaxations from its two sides gave the structures before and after it. Those could stop at 0.05 eV/Å, so either may be a shelf and no true minimum.", "top_above_the_reactants_eV": {"covered": {"rev-vdW-DF2": 0.52, "r²SCAN+rVV10": 0.64, "optB88-vdW": 0.58, "RPBE": 0.64, "range": "0.12 eV, 20% of their mean size (0.12 eV without RPBE)"}, "clean": {"rev-vdW-DF2": 0.18, "r²SCAN+rVV10": 0.18, "optB88-vdW": 0.16, "RPBE": 0.13}}, "top_above_the_free_molecule_eV": {"covered": {"rev-vdW-DF2": -1.61, "r²SCAN+rVV10": -2.22, "optB88-vdW": -1.43, "RPBE": 1.07, "range": "3.29 eV, 208% of their mean size (0.79 eV without RPBE)", "signs": "differ, but only by RPBE's"}, "clean": {"rev-vdW-DF2": -4.62, "r²SCAN+rVV10": -5.2, "optB88-vdW": -4.48, "RPBE": -2.45}}, "rise_of_the_top_from_the_clean_face_eV": {"rev-vdW-DF2": 3.0, "r²SCAN+rVV10": 2.98, "optB88-vdW": 3.05, "RPBE": 3.52, "range": "0.54 eV, 17% of their mean size (0.07 eV without RPBE)", "signs": "agree"}, "entrance": "PET-MAD pressed the molecule through the layer onto the slab and lifted it off in several ways, and DFT relaxed only the highest point of the lowest one or two, with the height of its centre held and springs that keep its bonds from stretching far, which can raise it. A point whose layer then moved by over 0.8 Å is passed over, so the easiest way in may be lower. It lay 3.3 Å from the slab, and at -0.62 eV against the free molecule in rev-vdW-DF2. So no clear barrier over the gas was seen, but the potential may hide one further in. The layer moved by up to 0.3 Å in that relaxation, so a point further in may lie higher.", "rates": {"about": "By transition-state theory, at kT/h over the highest in free energy of the top and the two sides, with no tunnelling, diffusion or count of equivalent paths. Where two fragments meet, a constant is per site, and is to be multiplied by both coverages. The adsorbate's atoms vibrate harmonically on a rigid slab, with imaginary modes and those under 50 cm⁻¹ raised to that, which understates the entropy of what is loosely bound. They leave out the layer's own vibrations and the entropy of its arrangements. The products apart have no energy here, so no rise to them is counted.", "°C": [200, 300, 400], "forward": {"rev-vdW-DF2_zero_point_change_to_the_top_eV": -0.02, "rev-vdW-DF2_prefactor_over_the_top_at_300_°C_per_s": "8.0e+12", "log10_rate_constant_per_s": {"rev-vdW-DF2": [7.5, 8.4, 9.1], "r²SCAN+rVV10": [6.2, 7.4, 8.3], "optB88-vdW": [6.8, 7.9, 8.7], "RPBE": [6.3, 7.4, 8.3], "range": [1.3, 1.0, 0.8], "range_without_RPBE": [1.3, 1.0, 0.8]}}, "from_the_gas": {"about": "Of an ideal gas that is trapped at every collision, and then either leaves or takes this step, on 15 sites a nm². It assumes a free way to where the path begins, which may be a ready hole in the layer, so the real chance may be orders of magnitude lower.", "collisions_per_site_and_s_at_10_Pa": [5400.0, 4900.0, 4500.0], "log10_chance_per_collision_if_the_way_in_is_free": {"rev-vdW-DF2": [0.0, 0.0, 0.0], "r²SCAN+rVV10": [0.0, 0.0, 0.0], "optB88-vdW": [0.0, 0.0, 0.0], "RPBE": [-17.7, -15.6, -14.2], "range": [17.7, 15.6, 14.2], "range_without_RPBE": [0.0, 0.0, 0.0]}}}, "in_rev-vdW-DF2": {"apart": {"RhCp(CO)2*": "Rh to 5 Rh; C to 1 Rh (×7)"}, "along_the_path": {"before": {"eV_against_the_top_on_the_structures_mesh": -0.15, "parting_Rh1–C12_Å": 2.02, "bonded": "Rh to 5 Rh; C to 1 Rh (×7)"}, "top": {"eV_against_the_top_on_the_structures_mesh": 0.0, "parting_Rh1–C12_Å": 2.57, "bonded": "Rh to 5 Rh; C to 1 Rh (×7)"}, "after": {"eV_against_the_top_on_the_structures_mesh": -0.01, "parting_Rh1–C12_Å": 2.91, "bonded": "Rh to 5 Rh; C to 1 Rh (×7)"}}, "at_the_top": {"bonds_to_the_slab_Å": {"Rh1–Rh(s)": [2.6, 2.64, 2.67, 2.71, 2.77], "C2–Rh(s)": [2.26], "C4–Rh(s)": [2.2], "C6–Rh(s)": [2.24], "C8–Rh(s)": [2.17], "C10–Rh(s)": [2.15], "C12–Rh(s)": [1.86], "C14–Rh(s)": [2.04]}, "own_bonds_Å": {"Rh1–C2": 2.25, "Rh1–H3": 1.86, "C2–H3": 1.16, "C2–C4": 1.49, "C4–C6": 1.43, "C6–C8": 1.45, "C2–C10": 1.49, "C8–C10": 1.43, "C12–O13": 1.16, "Rh1–C14": 1.93, "C14–O15": 1.18}, "bader_charge_e": -0.21, "bader_charges_e": {"Rh1": 0.22, "C2": -0.16, "C4": -0.07, "C6": -0.06, "C8": -0.06, "C10": -0.08, "C12": 0.91, "O13": -1.09, "C14": 0.85, "O15": -1.07}, "work_function_eV": {"the_layer_alone": 5.82, "with_it": 5.52}, "wavenumbers_cm-1": "83i 36 55 78 119 138 146 179 193 214 242 271 314 348 360 369 389 418 503 557 570 766 773 809 826 868 884 911 926 1008 1019 1054 1146 1167 1241 1331 1346 1373 1809 1929 2310 3093 3099 3108 3129", "to_the_nearest_spectators_Å": ["C6–O(l) 2.72", "C14–O(l) 2.78", "C8–O(l) 2.93"], "structure_Å": "Rh1 0.00 0.00 0.60; C2 2.07 0.39 1.38; H3 1.14 0.22 2.05; C4 3.16 -0.58 1.69; H5 2.96 -1.62 1.95; C6 4.33 0.15 2.07; H7 5.20 -0.27 2.56; C8 4.03 1.57 2.02; H9 4.65 2.34 2.48; C10 2.66 1.73 1.62; H11 2.04 2.61 1.83; C12 -1.94 1.38 1.59; O13 -1.82 1.74 2.68; C14 -0.49 -1.70 1.37; O15 -0.15 -2.43 2.23; Rh(s) -0.29 1.21 -1.81; Rh(s) 0.22 -1.42 -1.77; Rh(s) 2.11 0.31 -0.88; Rh(s) -2.35 0.92 -0.17; Rh(s) -1.86 -1.77 -0.13; Rh(s) 4.50 -0.53 -0.05; Rh(s) 3.92 2.00 -0.10; O(l) 5.78 -1.74 0.76; O(l) -2.71 -3.27 0.80; O(l) 5.27 3.39 0.08"}}, "notes": ["In RPBE the reactant lies above the free molecule at this structure, so barriers and rates from that state mean little there."], "doubts": ["Some of these results are doubtful; see the notes after them."], "notes_on_the_results": {"doubts": ["RhCp(CO)2* has a ring that lies on the surface, and holds its Rh by only one carbon, so it's well on the way to splitting.", "RhCp(CO)2* on the clean face is 0.55 eV higher in rev-vdW-DF2 in the lowest pose found with no bond past the usual limit.", "On PET-MAD 20 of 112 starts of RhCp(CO)2* on the clean face broke up, so it may split as it lands. Its state is only the lowest that stayed whole."]}, "run_times": ["a search for a fragment's layers with the learned potential PET-MAD (160 atoms): 5,590 s on 16 vCPUs (Intel Xeon).", "anneals by molecular dynamics, and relaxations with a learned potential, and not DFT (134 atoms): 45 s on one shared H100.", "relaxations with a learned potential, and not DFT (134 atoms): 1 s on one shared H100.", "rev-vdW-DF2 relaxation of a slab in our DFT code, 5 runs (134 atoms): 206 to 1,100 s each on 16 vCPUs (AMD EPYC, Intel Xeon).", "rev-vdW-DF2 single point on a slab in our DFT code, with a search for lower electronic states, 4 runs (134 to 149 atoms): 62 to 1,194 s each on 16 vCPUs (AMD EPYC, Intel Xeon).", "a search for a fragment's poses with the learned potential PET-MAD (135 atoms): 2,460 s on 16 vCPUs (AMD EPYC).", "a search for a step's saddles with the learned potential PET-MAD, 3 runs (135 to 149 atoms): 1,434 to 3,978 s each on 16 vCPUs (AMD EPYC, Intel Xeon).", "a search for a fragment's poses among spectators with the learned potential PET-MAD (149 atoms): 2,529 s on 16 vCPUs (Intel Xeon).", "rev-vdW-DF2 search for a saddle and its ends in our DFT code, with the learned potential PET-MAD choosing the steps, 3 runs (149 atoms): 1,427 to 4,961 s each on 16 vCPUs (AMD EPYC, Intel Xeon).", "r²SCAN+rVV10 single point on a slab in our DFT code, with a search for lower electronic states, 2 runs (134 to 149 atoms): 447 to 736 s each on 16 vCPUs (AMD EPYC, Intel Xeon).", "optB88-vdW single point on a slab in our DFT code, with a search for lower electronic states, 2 runs (134 to 149 atoms): 95 to 246 s each on 16 vCPUs (AMD EPYC, Intel Xeon).", "RPBE single point on a slab in our DFT code, with a search for lower electronic states, 2 runs (134 to 149 atoms): 96 to 284 s each on 16 vCPUs (AMD EPYC, Intel Xeon).", "rev-vdW-DF2 force constants of an adsorbate by finite differences in our DFT code, 3 runs (149 atoms): 2,173 to 5,305 s each on 16 vCPUs (AMD EPYC, Intel Xeon)."]}